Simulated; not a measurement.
{"formula": "Sc10Si3Sb3", "space_group": "P-62m", "property": "orbital make-up of the electronic states", "method": {"name": "r²SCAN, with Löwdin's projections of the states", "program": "our DFT code", "known_error": "In our tests on 61 crystals, our DFT code and VASP agreed within 0.05 eV on a centre and 1 point on a share nine times in ten, but another choice of orbitals often changes a share by 10 to 60% of itself, and typically moves a centre by 0.1 eV, or by 0.3 for an early metal's d and 0.7 for a metal's p."}, "notes": ["Our DFT code projects the states on free atoms' orbitals, made orthogonal by Löwdin's method, and our own script averages over energy, so counts and shares are approximate.", "A shell's centre is the mean energy of the middle 80% of its filled states, over all its element's atoms, and its marks are the means around their 10% and 90% points. Its count includes its share of the bonds, so a formally empty shell has one too.", "Energies are from the Fermi level, and states are counted down to −17 eV. A shell may have gaps between its marks, so its centre is a mean and needn't be a level. Weight in a distant band can pull a mark far out, and the centre too.", "Densities of states are of both spins, and are converged to about 5%, except beside narrow peaks and in dips. Those at the Fermi level are averaged over about 0.1 eV, so beside a steep edge they take in its tail.", "The rest of the states lies in shells that aren't named, such as most elements' outer s, or in no orbital, as between the atoms. Most metals' empty p shells aren't projected on, so their neighbours' counts and shares take in part of that weight.", "The d shell of Sc is wide enough to take in part of the neighbours' states, so its weight in the filled states and at the Fermi level can be too high.", "These states are calculated without spin–orbit coupling, which would split Sb 5p."], "values": {"filled_shells": {"Sc 3d": {"electrons_per_atom": 1.9, "centre_eV": -1.75, "lower_mark_eV": -5.4, "upper_mark_eV": -0.2}, "Si 3p": {"electrons_per_atom": 3.4, "centre_eV": -2.46, "lower_mark_eV": -4.5, "upper_mark_eV": -1.3}, "Sb 5s": {"electrons_per_atom": 1.5, "centre_eV": -10.4, "lower_mark_eV": -10.9, "upper_mark_eV": -7.9}, "Sb 5p": {"electrons_per_atom": 3.9, "centre_eV": -3.59, "lower_mark_eV": -5.1, "upper_mark_eV": -1.9}}, "states_at_the_fermi_level_per_eV_per_atom": 0.67, "mean_states_per_eV_per_atom_in_ranges_from_the_fermi_level": {"−1.5 to 0 eV": 0.53, "−0.3 to 0 eV": 0.61, "0 to 0.3 eV": 0.82, "0 to 1.5 eV": 0.86}, "shares_at_the_fermi_level_percent": {"Sc 3d": 88, "Si 3p": 2, "Sb 5p": 1, "the rest": 8}, "states_at_the_fermi_level_per_eV_per_atom_of_its_element": {"Sc 3d": 0.95, "Si 3p": 0.064, "Sb 5s": 0.005, "Sb 5p": 0.049}}, "structure": {"cell": {"a": 8.153, "c": 5.9}, "sites": [["Sc", "3f", 0.2444, 0, 0], ["Sc", "3g", 0.759, 0, 0.5], ["Sc", "4h", "1/3", "2/3", 0.237], ["Si", "3f", 0.6129, 0, 0], ["Sb", "3g", 0.3952, 0, 0.5]], "relaxed_in": "r²SCAN", "starting_structure": "a calculated one, made by putting other elements into a structure from the Materials Project or the Crystallography Open Database and relaxing it with the learned potential PET-OMat"}, "ground_state": {"method": "r²SCAN", "program": "our DFT code", "energy_above_hull_meV_per_atom": 24, "magnetic_order": "none"}, "notes_on_the_results": {"notes": ["Within 1.5 eV of the Fermi level the density of states, per eV and atom and averaged over about 0.1 eV, is highest (1.16) at +0.90 eV. Within 1.5 eV of the Fermi level it is lowest (0.14) at −1.00 eV."]}, "run_times": {"this_property": ["Our DFT code, r²SCAN single point with density of states (16 atoms, 150 k-points, 1,100-point k-mesh for the density of states): 43 s on 16 vCPUs (AMD EPYC)."]}}